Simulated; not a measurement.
{"formula": "RhPdZnAl", "space_group": "P4mm", "property": "vacancy", "of": {"defect": "Rh vacancy", "charge": 0}, "method": {"name": "r²SCAN supercell, relaxed in a fixed cell", "program": "dft", "known_error": "In 25 pure metals the vacancy's energy was 0.3 eV from the measured one on average and up to 1.1 eV off; no alloy or metallic compound was checked, and of magnetic compounds only two oxides, whose O vacancies were 0.3 and 0.9 eV too high."}, "notes": ["It is in a supercell of 64 atoms that repeats every 10.4 Å.", "In the compound the chemical potential of Rh is at most its element's, and wherever it is lower, the vacancy costs less by as much."], "structure": {"cell": {"a": 3.022, "c": 5.955}, "sites": [["Rh", "1a", 0, 0, 0], ["Pd", "1a", 0, 0, 0.4887], ["Zn", "1b", 0.5, 0.5, 0.7481], ["Al", "1b", 0.5, 0.5, 0.2322]], "relaxed_in": "r²SCAN", "starting_structure": "a calculated one from the Alexandria database"}, "values": {"formation_energy_with_its_atom_put_in_its_element_eV": 1.93, "the_same_with_no_atom_moved_eV": 2.18, "element_as": "fcc Rh (space group Fm-3m)", "change_of_net_moment_muB": 0.0}, "ground_state": {"method": "r²SCAN", "program": "dft", "energy_above_hull_meV_per_atom": 54, "magnetic_order": "none"}, "notes_on_the_results": {"notes": ["Relaxing moves the nearest atoms: 4 Al by 0.08 Å inwards; 4 Zn by 0.14 Å inwards; 2 Pd by 0.03 Å outwards on average; 4 Rh by 0.02 Å outwards.", "A learned potential (PET-OMat) gave DFT its first guess, and found no other low minimum by pushing the atoms around this vacancy."]}, "run_times": {"this_property": ["The learned potential PET-OMat, relaxations of a supercell with a vacancy (63 atoms, 1 defect position): 24 s on 16 vCPUs (AMD EPYC).", "r²SCAN relaxation in a fixed cell, 2 runs (3×3×3 k-mesh, 4 steps): 24 s (63 atoms) and 30 s (64 atoms) on 16 vCPUs (AMD EPYC).", "r²SCAN single point, 4 runs (63 atoms): from 18 s (3×3×3 k-mesh) to 4.9 min (192 k-points) on 16 vCPUs, summing to 6.5 min.", "r²SCAN single point, 2 runs (4 atoms): 5 s (432 k-points) and 27 s (3,072 k-points) on 4 vCPUs (Intel Xeon).", "Together these used 2.1 vCPU-hours.", "Its runs, timed or not, include those on the perfect crystal, but not any shared ones behind its element's energy."]}}